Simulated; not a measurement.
{"formula": "AgMnS2", "space_group": "C2/m", "property": "surface energy and work function", "of": {"face": "(1 1 0)", "termination": "S, with AgMn at 0.75 Å beneath it as cut"}, "method": {"name": "r²SCAN on a slab", "program": "dft", "known_error": "In our r²SCAN tests on four faces of Fe and Ni, work functions were 0.25 to 1.0 eV too low, and Fe's mean surface energy matched measurement; other magnets' are untested."}, "notes": ["The slab was started in the crystal's magnetic order, and no other was tried at the face.", "The surface stress is rough: in our test on one face of a metal, it went from 0.8 to 1.9 N/m with the mesh and the thickness.", "The moments are sizes, for each element's outermost atoms, however deep those lie. Each is within a sphere whose radius is about 0.4 of its atom's shortest bond, so a change in that bond at the face changes the value by that alone.", "The cut breaks 7.8 Mn–S (2.48 Å) bonds per nm², for the two new faces together.", "The slab is bare and stoichiometric. A learned potential (PET-OMat) chose its cut and starting positions, from which r²SCAN relaxed it. A reconstruction may have been missed, and no other thickness was tried.", "The remaining notes are on the crystal's structure and ground state.", "Without a U, r²SCAN can turn an insulating sulfide or selenide with moments into a metal, as r²SCAN did GaV₄S₈ in our tests, though most such metals had no gap in HSE06 either.", "r²SCAN can give a metal moments that are too large, or that the real one lacks, and can choose the wrong order."], "caution": "Some of these results are doubtful; see the notes after them.", "structure": {"cell": {"a": 5.976, "b": 3.658, "c": 7.672, "beta": 110.24}, "sites": [["Ag", "2a", 0, 0, 0], ["Mn", "2c", 0, 0, 0.5], ["S", "4i", 0.2463, 0, 0.3174]], "relaxed_in": "r²SCAN", "starting_structure": "a calculated one from the Alexandria database", "slab": {"atoms": 32, "thickness_A": 12.3, "surface_cell": {"a": 7.01, "b": 8.73, "gamma": 57.1}}}, "values": {"surface_energy_J_per_m2": 0.23, "work_function_eV": null, "tensile_surface_stress_averaged_over_directions_N_per_m": 1.7, "outer_atoms_move_out_from_slab_middle_A": {"S": 0.07}, "moment_within_spheres_of_topmost_atoms_μB": {"Mn": 3.61}, "their_moment_within_spheres_in_the_crystal_μB": {"Mn": 3.64}}, "ground_state": {"method": "r²SCAN", "program": "dft", "energy_above_hull_meV_per_atom": 28, "magnetic_order": "antiferromagnetic"}, "notes_on_the_results": {"notes": ["The crystal has next to no gap, but the slab has one of 0.32 eV, and its Fermi level is taken at the middle of that. So its levels are unreliable, and aren't given as values.", "The atoms of so soft a crystal can stay where the learned potential left them, with forces under the limit, so the outer atoms' moves are unsure.", "The remaining notes are on the crystal's structure and ground state.", "The crystal's relaxation began in space group R-3m with 4 atoms in the primitive cell, and didn't keep that symmetry.", "The pattern of the opposed spins is in doubt, since the order that was lowest in rougher runs seems to lack a change of structure by which the ground state gained.", "Against the structure on which the magnetic orders were first compared, the lowest one's relaxation strains the crystal by up to 11.9% and shifts atoms by up to 0.22 Å."]}, "run_times": {"this_property": ["The learned potential PET-OMat, first guess at the structure, which DFT may not use (8 atoms): 9 s on 4 vCPUs (AMD EPYC).", "The learned potential PET-OMat, screening and relaxations of candidate slabs, 3 runs (at most 96 atoms): from 38 s (1 face) to 6.8 min (14 faces) on 16 vCPUs, summing to 8.4 min.", "r²SCAN relaxation in a fixed cell, 4 runs (spin-polarised, cell with vacuum): from 36 s (16 atoms, 50 k-points, 9 steps) to 5.0 min (32 atoms, 40 k-points, 8 steps) on 16 vCPUs, summing to 12 min.", "r²SCAN single point, 8 runs (spin-polarised): from 17 s (8 atoms, 1,232 k-points) to 4.8 min (32 atoms, 80 k-points, cell with vacuum) on 16 vCPUs, summing to 12 min.", "r²SCAN single point with band energies (32 atoms, 56 k-points, bands at 20 k-points, spin-polarised, cell with vacuum): 2.0 min on 16 vCPUs (Intel Xeon).", "Together these used 9.1 vCPU-hours.", "These runs were for 4 cuts of its faces together."]}}